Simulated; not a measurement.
{"formula": "BaTi6O11", "space_group": "Cmc2_1", "property": "magnetic ground state among collinear orders", "method": {"name": "r²SCAN+U (U = 1.4 eV on Ti)", "program": "dft", "known_error": "On oxides and halides with a U in our tests, it told rightly whether a magnet has a net moment or is an antiferromagnet in 158 of 184, missed measured ordered moments by 0.3 μB on average, and gave an order to 10 of 11 that really have none. Its competing phases and elements may have used any of our builds. Put on one zero, their energies agreed within 0.13 meV per atom in nine of ten, but about one magnetic run in fifty ended in another state."}, "notes": ["The moments are spins alone, and a site's is that within a sphere whose radius is about 0.4 of its atom's shortest bond.", "A label such as Ti1 counts that element's sites, in the structure's order.", "A U can give moments to a compound with one d electron that really has none, as it does the metal SrVO₃, and VO₂, whose ions really pair."], "caution": "Some of these results are doubtful; see the notes after them.", "values": {"magnetic_order": "antiferromagnetic", "kind_of_order_is_decided_in_this_method": true, "net_moment_μB_per_formula_unit": 0.0, "site_moments_μB": {"Ti1": [0.68, -0.68], "Ti2": [0.58, -0.58], "Ti3": [0.46, -0.46], "Ti4": [0.54, -0.54], "Ti5": [0.19, -0.19], "Ti6": [0.18, -0.18], "Ti7": [0.36, -0.36], "O3": [0.04, -0.04]}, "list_of_orders": [{"order": "the ground state's order (spins opposed in all of the Ti2–Ti7 pairs at 2.91 Å, all of the Ti4–Ti7 pairs at 2.96 Å, none of the Ti1–Ti4 pairs at 3.04 Å, all of the Ti1–Ti3 pairs at 3.10 Å, all of the Ti3–Ti7 pairs at 3.77 Å, none of the Ti1–Ti2 pairs at 4.02 Å and all of the Ti1–Ti7 pairs at 4.24 Å)", "energy_meV_per_magnetic_atom": -14.9}, {"order": "spins opposed in all of the Ti2–Ti7 pairs at 2.91 Å, half of the Ti4–Ti7 pairs at 2.96 Å, all of the Ti1–Ti4 pairs at 3.04 Å, all of the Ti1–Ti3 pairs at 3.10 Å, half of the Ti3–Ti7 pairs at 3.77 Å, all of the Ti1–Ti2 pairs at 4.02 Å and all of the Ti1–Ti7 pairs at 4.24 Å", "energy_meV_per_magnetic_atom": -14.8}, {"order": "spins opposed in all of the Ti2–Ti7 pairs at 2.91 Å, half of the Ti4–Ti7 pairs at 2.96 Å, all of the Ti1–Ti4 pairs at 3.04 Å, none of the Ti1–Ti3 pairs at 3.10 Å, half of the Ti3–Ti7 pairs at 3.77 Å, all of the Ti1–Ti2 pairs at 4.02 Å and all of the Ti1–Ti7 pairs at 4.24 Å", "energy_meV_per_magnetic_atom": -14.7}, {"order": "spins opposed in all of the Ti2–Ti7 pairs at 2.91 Å, none of the Ti4–Ti7 pairs at 2.96 Å, none of the Ti1–Ti4 pairs at 3.04 Å, none of the Ti1–Ti3 pairs at 3.10 Å, none of the Ti3–Ti7 pairs at 3.77 Å, all of the Ti1–Ti2 pairs at 4.02 Å and none of the Ti1–Ti7 pairs at 4.24 Å", "energy_meV_per_magnetic_atom": 0}]}, "structure": {"cell": {"a": 11.847, "b": 10.112, "c": 14.194}, "sites": [["Ba", "4a", 0, 0.0724, -0.0043], ["Ba", "4a", 0, 0.4052, 0.1708], ["Ti", "4a", 0, 0.2672, 0.5764], ["Ti", "4a", 0, 0.4097, 0.9107], ["Ti", "8b", 0.1279, 0.1762, 0.7572], ["Ti", "8b", 0.1243, 0.3166, 0.3943], ["Ti", "8b", 0.233, 0.0645, 0.2285], ["Ti", "8b", 0.2423, 0.2525, 0.0749], ["Ti", "8b", 0.2446, 0.4313, 0.9264], ["O", "4a", 0, 0.1298, 0.6745], ["O", "4a", 0, 0.2488, 0.8381], ["O", "4a", 0, 0.2592, 0.3253], ["O", "4a", 0, 0.4109, 0.4817], ["O", "8b", 0.1304, 0.1683, 0.498], ["O", "8b", 0.1241, 0.3371, 1.0016], ["O", "8b", 0.1297, 0.4981, 0.3318], ["O", "8b", 0.1364, 0.1514, 0.1491], ["O", "8b", 0.1373, 0.3407, 0.6605], ["O", "8b", 0.1446, 0.0133, 0.8294], ["O", "8b", 0.2512, 0.1047, 0.6681], ["O", "8b", 0.2432, 0.3984, 0.4844], ["O", "8b", 0.2514, 0.2178, 0.3253]], "relaxed_in": "r²SCAN+U (U = 1.4 eV on Ti)", "starting_structure": "a calculated one from the Materials Project"}, "ground_state": {"method": "r²SCAN+U", "program": "dft", "energy_above_hull_meV_per_atom": 24}, "notes_on_the_results": {"notes": ["By their coarse meshes of k-points, the list's energies can be several meV off.", "Spins are opposed in all of the Ti2–Ti7 pairs at 2.91 Å and in none of the Ti4–Ti4 pairs at 2.94 Å. The pairs that O bridges at over 140° are Ti–O–Ti at 3.85 Å (164°) and 3.87 Å (165°), all parallel; Ti–O–Ti at 4.03 Å (166 to 173°), 2/3 opposed; and Ti–O–Ti at 4.19 Å (171°) and 4.21 Å (178°), all opposed.", "This is the lowest state found from 74 collinear starts. The list's distances and energies, per magnetic atom, are from rougher runs with fewer k-points, on the structure relaxed from parallel spins. With the two compared states relaxed and with the full k-points, this state lies 18.9 meV per magnetic atom below the state that parallel spins led to. Some spins of a parallel start turned over by themselves, so there is no relaxed parallel state to compare with. The list leaves out further states, from −14.2 up. The atoms that count as magnetic here are 2/3 of the Ti.", "The electrons with a U may settle in several states, and this is the lowest that a search found in this cell."]}}